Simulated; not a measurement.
{"formula": "ZrSiS", "space_group": "P4/nmm", "property": "the optical frequencies, with the atoms that move in each", "method": {"name": "lattice dynamics at Γ, starting from the crystal as relaxed in r²SCANh", "program": "our DFT code", "run_in": "r²SCANh", "as_run": ["Our DFT code calculated the vibrations at Γ by perturbation theory in r²SCANh, for the relaxed crystal. The force constants come from a coarser k-mesh than usual, on which soft polar vibrations come out too soft."], "in_general": "The harmonic frequencies at the zone centre of the primitive cell are calculated in the ground state's own method and magnetic order, for a metal or an insulator. They leave out the longitudinal shift, anharmonicity and the rest of the zone, so they can't show that a crystal is stable. Against 15 or more crystals' measurements, r²SCAN's and HSE06's highest frequency was typically 2 or 3% off, more if soft. Our DFT code gives the force constants, or VASP the forces on displaced atoms, from which our own scripts take them. The scripts impose the crystal's symmetry and the acoustic sum rule, and find the modes."}, "structure": {"origin_choice": 2, "cell": {"a": 3.552, "c": 8.082}, "sites": [["Zr", "2c", 0.25, 0.25, 0.2691], ["Si", "2a", 0.75, 0.25, 0], ["S", "2c", 0.25, 0.25, 0.6226]], "relaxed_in": "r²SCANh", "starting_structure": "a measured one from the Crystallography Open Database"}, "values": {"lowest_optical_vibration_at_Γ_in_cm⁻¹": 134, "highest_vibration_at_Γ_without_the_longitudinal_shift_in_cm⁻¹": 344}, "notes_on_the_results": {"notes": ["Our DFT code calculated the vibrations at Γ by perturbation theory in r²SCANh, for the relaxed crystal. The force constants come from a coarser k-mesh than usual, on which soft polar vibrations come out too soft.", "Optical vibrations at Γ in cm⁻¹, each with the element that has the largest share of its kinetic energy: 134 (×2, 85% Zr), 201 (×2, 77% Si), 205 (81% Zr), 271 (78% S), 282 (×2, 61% S), 304 (81% S), 317 (×2, 62% S), 329 (100% Si), 339 (×2, 67% Si), 344 (79% Si).", "Each element's frequency in cm⁻¹, if one of its atoms moved in every primitive cell, all in step, with the other atoms held, as a root mean square over sites and directions: Zr 188, Si 286 and S 270. That leaves out the forces between an atom and its own copies, the nearest 3.6 Å away, so an atom that moved alone could be far faster. The root mean square of all the frequencies at Γ, with the three acoustic ones as zero, is 252 cm⁻¹."]}, "run_times": {"this_calculation": ["Our DFT code, r²SCANh DFPT Γ-point phonons with their ground state (6 atoms, 216 k-points): 2.9 min on 32 vCPUs (Intel Xeon)."]}}